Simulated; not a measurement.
{"formula": "SrEuMnO4", "space_group": "I4mm", "property": "Bader charges", "method": {"name": "r²SCAN+U (U = 1.7 eV on Mn), with Bader's analysis of the density", "program": "our DFT code", "known_error": "In our tests on over 100 crystals, our DFT code's and VASP's mean charges of an element differed by 0.01 e in the median, and by about 0.3 e at most, in perchlorates, where our DFT code's match a calculation with all the electrons."}, "notes": ["Sites are numbered by element in the order of the structure's list, and are given only where an element's atoms differ by 0.05 e or more.", "A Bader charge is not an oxidation state: in a salt it's usually smaller, and in an alloy it also counts how the atoms share the space.", "Our own script averages the atoms' charges, and gives any maximum of the density on a bond between two like atoms of a non-metal or metalloid to those atoms.", "Electrons between the atoms, as in an electride, count as an atom's unless the density has a maximum there.", "The remaining notes are on the crystal's structure and ground state.", "r²SCAN puts Eu's filled 4f levels too high, which narrows the gap of a compound of divalent Eu or closes it, and its volume can be 5% too small. It also binds trivalent Eu too weakly, by about 0.6 eV for each Eu atom beyond its usual error, in our test against measurement.", "r²SCAN+U can choose the wrong magnetic order, or give one to a crystal that really has none."], "caution": "The crystal's structure or ground state is in some doubt; see the notes after the results.", "structure": {"cell": {"a": 3.853, "c": 12.18}, "sites": [["Sr", "2a", 0, 0, 0], ["Eu", "2a", 0, 0, 0.2831], ["Mn", "2a", 0, 0, 0.6425], ["O", "2a", 0, 0, 0.4802], ["O", "2a", 0, 0, 0.8028], ["O", "4b", 0, 0.5, 0.1484]], "relaxed_in": "r²SCAN+U (U = 1.7 eV on Mn)", "starting_structure": "a calculated one, made by putting other elements into a structure from the Materials Project or the Crystallography Open Database and relaxing it with the learned potential PET-OMat"}, "values": {"mean_charges_e": {"Sr": 1.58, "Eu": 1.85, "Mn": 1.88, "O": -1.33}, "charges_of_unlike_sites_e": {"O1": -1.38, "O2": -1.36, "O3": -1.29}, "mean_basin_volumes_Å3": {"Sr": 15.7, "Eu": 16.4, "Mn": 6.8, "O": 12.9}}, "ground_state": {"method": "r²SCAN+U", "program": "our DFT code", "energy_above_hull_meV_per_atom": 0, "magnetic_order": "ferrimagnetic", "kind_of_order_is_decided_in_this_method": false}, "notes_on_the_results": {"notes": ["The remaining notes are on the crystal's structure and ground state.", "Its Eu has a moment of about 6 μB, which marks it as trivalent, or nearly so. The real trivalent ion has no moment in its ground state, since its orbital moment, which is left out here, cancels its spin. r²SCAN+U also puts its one empty majority-spin 4f level at or just above the Fermi level, which closes any real gap or makes it far too narrow.", "The magnetic order is undecided, since the lowest states are too close to rank with confidence.", "The Mn ions lie on a symmetry axis and, by a rough count from the net moment, may have their d level partly filled. Uniform strains that split it led to no clearly lower state, but no run started from a Jahn–Teller distortion that alternates from ion to ion. So r²SCAN+U could have missed a gap that needs such a distortion, or an order of the orbitals or charges.", "The crystal comes out as a metal with its U, which suits insulators: a U favours moments, and an order of charges or orbitals that would open a gap can be missed."]}, "run_times": {"this_property": ["Our DFT code, r²SCAN+U single point with Bader charges (7 atoms, 972 k-points, spin-polarised): 91 s on 4 vCPUs (Intel Xeon)."]}}